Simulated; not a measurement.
{"formula": "CoSi", "space_group": "P2_13", "property": "dilute substitutional solute", "of": {"solute": "Sr"}, "method": {"name": "r²SCAN supercell, relaxed in a fixed cell and corrected for its strain", "program": "dft", "known_error": "In pure non-magnetic metals, plain r²SCAN missed 22 measured heats of solution by 0.13 eV on average and up to 0.5, 32 changes of volume by 0.6 Å³ and up to 3.8, with transition metals' the worst, and 18 bindings with a vacancy by 0.07 eV and up to 0.2, and all three heats at saturation were 0.3 to 0.7 eV too high; no compound was checked."}, "notes": ["One atom of Sr took the place of one of Si or Co in a supercell of 72 atoms that repeats every 9.8 Å, and the atoms were relaxed in the fixed cell. Each of two unlike sites was calculated.", "No site between the atoms was calculated. Each relaxation kept its starting symmetry, so a lower form with less would have been missed. Zero-point motion and the entropy of vibrations are left out."], "caution": "Some of these results are doubtful; see the notes after them.", "values": {"replaces": "Si", "heat_of_solution_from_its_element_eV": 5.87, "chemical_potential_of_the_replaced_atom_for_that_heat_from_its_element_eV": -0.96, "heat_of_solution_at_saturation_eV": 6.23, "change_of_volume_Å3_per_solute_atom": 18.6}, "structure": {"cell": {"a": 4.383}, "sites": [["Co", "4a", 0.1043, 0.1043, 0.1043], ["Si", "4a", 0.4064, 0.4064, 0.4064]], "relaxed_in": "r²SCAN", "starting_structure": "a measured one from the Crystallography Open Database"}, "ground_state": {"method": "r²SCAN", "program": "dft", "energy_above_hull_meV_per_atom": 0, "magnetic_order": "none"}, "notes_on_the_results": {"notes": ["Its heat of solution on Si is 5.87 eV, counted from fcc Sr (space group Fm-3m, ferromagnetic in r²SCAN, unlike the real metal; the moments lower it by about 8 meV per atom). That is for the growth of the host that favours the solute most, with a chemical potential, counted from the element at 0 K, of −0.96 eV for Si, in equilibrium with elemental Co. It would be 7.51 eV on Co, in the growth that favours each. At saturation the heat on Si is 6.23 eV, with chemical potentials, counted from the elements at 0 K, of −0.36 eV for Sr and −0.96 eV for Si, in equilibrium with elemental Co and solid SrCo₂Si₂ from the Materials Project. The higher that is, the less dissolves.", "Relaxing moves the nearest atoms: 7 Co by 0.20 Å outwards on average; 6 Si by 0.09 Å outwards on average. By the cell's stress and the host's bulk modulus, each atom of Sr would swell the crystal by 18.6 Å³, or 176% of a mean atom's volume. For the fixed cell's strain, 0.23 eV has been taken off its energy there. For so large a misfit, larger cells changed the heats by up to 0.2 eV in our tests. The Sr has next to no moment.", "The whole cell has a net moment of 1.1 μB. The heat is that of this magnetic state, though a real metal may screen such moments, and the functional may overstate them.", "The remaining notes are on the crystal's structure and ground state.", "Learned potentials relaxed some other structures of this formula and put them higher, and DFT didn't calculate them, so one may still be lower."]}, "run_times": {"this_property": ["Choice of a supercell: 2 s on 16 vCPUs (AMD EPYC).", "r²SCAN single point, 3 runs (8 atoms, 1,944 k-points): 4 s each on one H100 GPU, summing to 11 s.", "r²SCAN single point, 3 runs (72 atoms): from 2.6 min (3×3×3 k-mesh, spin-polarised) to 6.4 min (6×6×6 k-mesh) on 16 vCPUs (AMD EPYC), summing to 12 min.", "r²SCAN single point (72 atoms, 6×6×6 k-mesh, spin-polarised): 12 min on 32 vCPUs (AMD EPYC).", "r²SCAN relaxation in a fixed cell, 5 runs (72 atoms, 3×3×3 k-mesh): from 84 s (4 steps) to 4.8 min (spin-polarised, 5 steps) on 16 vCPUs, summing to 12 min.", "Together these used 13 vCPU-hours and 11 s of an H100.", "Its runs, timed or not, include those on the perfect crystal, but not any shared ones behind its elements' energies and its competing phases."]}}